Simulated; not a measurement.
{"title": "On LiF(100), one Li atom takes 1 acac in exchange for the surface's halide", "sort": "ligand exchange", "process": "A model of a step in thermal atomic layer etching. Materials and reagents are varied systematically, so this pair needn't be a known or workable etch.", "surface": "LiF(100). The reacting atom is one of the top Li atoms, chosen for its low coordination. It starts with 5 F as neighbours, of which no F is terminal.", "notation": "Each energy is that of its equation's right side less the left, so it's negative where energy is released. What isn't in square brackets is a gas. acac is acetylacetonate.", "series": [{"series": "On fluorides and fluorinated surfaces, a metal atom takes 1 acac in exchange for the surface's halide", "what_changes": "the surface", "here": "LiF(100)"}, {"series": "On LiF(100), one Li atom takes 1 of an anionic ligand in exchange for the surface's halide", "what_changes": "the ligand", "here": "acac"}, {"series": "On fluorides and fluorinated surfaces, a metal atom takes as many acac as its valence", "what_changes": "the surface", "here": "LiF(100)"}], "method": {"slab": "The slab was cut from the crystal, at r²SCAN+rVV10's lattice, as a stoichiometric and nonpolar one whose ending the learned potential PET-MAD chose. Both its sides were relaxed in r²SCAN+rVV10 before its lowest atoms were held. For this record DFT relaxed all but the 60 held atoms of the slab's 150 (Li₇₅F₇₅), in a periodic cell of 11.58 by 11.58 Å at 118° (1.18 nm²) that is 27.5 Å high.", "dft": "Plane-wave PAW DFT in our DFT code, with a cutoff of 570 eV (around which the plane waves fade out), the Γ point alone, Gaussian smearing of 0.02 eV and a dipole correction. Each gas is one molecule in a box, at the same cutoff. Structures were converged on r²SCAN+rVV10's own forces, to 0.03 eV/Å unless a doubt says otherwise, by our optimiser, in which a learned potential only chooses the next point. Each energy is then a single point with a search for lower electronic states, magnetic ones included. The values in HSE06-D3(BJ), rev-vdW-DF2, RPBE and ωB97M-V are such single points on r²SCAN+rVV10's structures, and not those methods' own minima or saddles. RPBE has no dispersion term, so can put a state that dispersion binds, as it does a large adsorbed molecule, far too high.", "search": "Each changed surface was searched with the potential PET-MAD-S 1.6, learned from r²SCAN without spin, with D3(BJ) added, in 144 to 480 relaxations from random starts, short hot dynamics, ligands placed anew and hops of anions. Only forms in which every ligand is whole and bonded to the reacting atom, and no other metal atom has moved by over 1.6 Å, were counted. Those counts include a deeper search, from new starts and with more moves of anions, for the surface without its Li atom and 1 F. The vacancy was also searched without the limit on moves, which gained 0.1 eV at most. Molecules' shapes and spins were searched with the learned potential OrbMol-v2. DFT relaxed the lowest one or few of each, and its own lowest is given. A lower form may exist.", "crystal": "The bulk crystal is LiF in the space group Fm-3m, relaxed in r²SCAN+rVV10, with a 9×9×9 mesh of k-points."}, "known_errors": ["This sort missed our check against the temperatures at which chlorosilanes and TiCl₄ begin to etch fluoride powders, which tests only an order. Over 17 cases, the energy of an atom's whole removal from one flat face in r²SCAN+rVV10 put 28 of 38 like pairs (74%) in the measured order, where the mark was 75% and chance gives 50%. Those cases rest on seven slabs, and no other ligand or sort of surface was tested.", "A search with twice the effort and another seed led DFT to a form of one of the changed surfaces over 0.1 eV lower in 11 of 46 repeated cases (by up to 1.33 eV). Those repeats were made without any deeper search. On halides, slabs with 1.5 to 2.1 times the atoms changed 12 cases' energies by 0.076 eV on average (2.1% of their mean size), and by at most 0.22. VASP, on the same structures and where it found the same total moments, changed 26 cases' energies by 0.035 eV on average (1.3% of their mean size), and by at most 0.18. A finer k-mesh changed 24 cases' energies by 0.007 eV on average (0.2% of their mean size), and by at most 0.08.", "With two or more ligands on the atom, one search alone can miss a far lower form. ", "Molecules and crystals passed our check of the changes between like cases, against measured or tabulated enthalpies, which include the vibrations that these energies lack. r²SCAN+rVV10's mean errors, with their shares of the enthalpies' mean size, were 0.17 eV (5%) for 19 sublimations of halides, 0.10 eV (9%) for 13 gaseous dimers and adducts, 0.31 eV (33%) for 9 gas reactions that each exchange two to four F for Cl (half of it from InF₃ alone) and 0.33 eV (35%) for 4 reactions that form gaseous acetylacetonates. In the first two groups its values mostly lie above the enthalpies. On r²SCAN+rVV10's structures the four shares were 4, 8, 50 and 52% in HSE06-D3(BJ); 11, 10, 39 and 46% in rev-vdW-DF2; 43, 42, 41 and 53% in RPBE; 4, 5, 35 and 24% in ωB97M-V.", "Energies are electronic ones, extrapolated to no smearing, with no zero-point, thermal or entropy terms and no spin–orbit coupling. They hold for this slab and coverage, and the slab's size wasn't varied for this case.", "These are differences between minima. No barrier was calculated, nor any decomposition of the ligands, and each gas is the one written molecule, though some would condense or form larger ones."], "values": [{"quantity": "energy to take up the last ligand from its acid", "definition": "[the starting surface] + Hacac → [the surface with 1 acac on its Li atom and 1 F fewer] + HF", "eV": {"r²SCAN+rVV10": 1.04, "HSE06-D3(BJ)": 0.81, "rev-vdW-DF2": 1.05, "RPBE": 1.38, "ωB97M-V": 0.94}, "agreement": "The 4 methods with dispersion agree on the sign, and span 0.24 eV, or 23% of r²SCAN+rVV10's value. RPBE, without dispersion, has the same sign as r²SCAN+rVV10."}, {"quantity": "energy for the atom to leave with its ligands", "definition": "[the surface with 1 acac on its Li atom and 1 F fewer] → [the surface without its Li atom and 1 F] + Li(acac)", "eV": {"r²SCAN+rVV10": 2.43, "HSE06-D3(BJ)": 2.65, "rev-vdW-DF2": 2.11, "RPBE": 1.21, "ωB97M-V": 2.38}, "agreement": "The 4 methods with dispersion agree on the sign, and span 0.54 eV, or 22% of r²SCAN+rVV10's value. RPBE, without dispersion, has the same sign as r²SCAN+rVV10."}, {"quantity": "energy for the atom to leave as its plain halide", "definition": "[the starting surface] → [the surface without its Li atom and 1 F] + LiF", "eV": {"r²SCAN+rVV10": 4.18, "HSE06-D3(BJ)": 4.22, "rev-vdW-DF2": 3.79, "RPBE": 3.25, "ωB97M-V": 4.07}, "agreement": "The 4 methods with dispersion agree on the sign, and span 0.43 eV, or 10% of r²SCAN+rVV10's value. RPBE, without dispersion, has the same sign as r²SCAN+rVV10."}, {"quantity": "energy of the whole removal from this site", "definition": "[the starting surface] + Hacac → [the surface without its Li atom and 1 F] + Li(acac) + HF", "eV": {"r²SCAN+rVV10": 3.47, "HSE06-D3(BJ)": 3.46, "rev-vdW-DF2": 3.17, "RPBE": 2.59, "ωB97M-V": 3.32}, "agreement": "The 4 methods with dispersion agree on the sign, and span 0.30 eV, or 9% of r²SCAN+rVV10's value. RPBE, without dispersion, has the same sign as r²SCAN+rVV10."}, {"quantity": "energy of the whole removal from the bulk crystal", "definition": "[one Li atom's share of the bulk crystal] + Hacac → Li(acac) + HF", "eV": {"r²SCAN+rVV10": 2.31, "HSE06-D3(BJ)": 2.36, "rev-vdW-DF2": 2.11, "RPBE": 1.68, "ωB97M-V": 2.18}, "agreement": "The 4 methods with dispersion agree on the sign, and span 0.25 eV, or 11% of r²SCAN+rVV10's value. RPBE, without dispersion, has the same sign as r²SCAN+rVV10."}, {"quantity": "energy to take up the last ligand from another reagent", "definition": "[the starting surface] + Sn(acac)₂ → [the surface with 1 acac on its Li atom and 1 F fewer] + SnF(acac)", "eV": {"r²SCAN+rVV10": 0.81, "HSE06-D3(BJ)": 0.58, "rev-vdW-DF2": 0.79, "RPBE": 0.82, "ωB97M-V": 0.79}, "agreement": "The 4 methods with dispersion agree on the sign, and span 0.23 eV, or 28% of r²SCAN+rVV10's value. RPBE, without dispersion, has the same sign as r²SCAN+rVV10."}, {"quantity": "energy of the whole removal from this site by that reagent", "definition": "[the starting surface] + Sn(acac)₂ → [the surface without its Li atom and 1 F] + Li(acac) + SnF(acac)", "eV": {"r²SCAN+rVV10": 3.24, "HSE06-D3(BJ)": 3.23, "rev-vdW-DF2": 2.9, "RPBE": 2.02, "ωB97M-V": 3.17}, "agreement": "The 4 methods with dispersion agree on the sign, and span 0.34 eV, or 10% of r²SCAN+rVV10's value. RPBE, without dispersion, has the same sign as r²SCAN+rVV10."}], "states": {"about": "All of these are r²SCAN+rVV10's, unless a key names another method. An atom's number is its place in the cell, and a bonded neighbour is any atom within about 1.3 times the sum of the covalent radii. A slab's gap and edges are those of the whole thin slab at its k-points, surface states and underside included, so they aren't the material's own. Where a molecule has no bound empty level, its LUMO is a state of its box. The dipole is the whole cell's, and is positive where its positive end is on top. Numbers differ from state to state. Positions are those of the reacting atom, its ligands and their bonded neighbours, or of the atoms around a vacancy, with the vacuum along +z.", "each": [{"state": "the starting surface", "formula": "Li₇₅F₇₅", "bonded_neighbours_Å": {"Li52": "F110 1.95, F129 1.99, F124 1.99, F122 1.99, F123 1.99"}, "bonds_that_tie_it_to_the_surface_Å": {"Li52": [1.95, 1.99, 1.99, 1.99, 1.99]}, "bader_charges_e": {"Li52": 0.92}, "gap_eV": {"r²SCAN+rVV10": 7.77, "HSE06-D3(BJ)": 8.75}, "band_edges_from_the_vacuum_eV": {"r²SCAN+rVV10": {"highest_filled": -8.18, "lowest_empty": -0.41}, "HSE06-D3(BJ)": {"highest_filled": -9.27, "lowest_empty": -0.53}}, "dipole_e_Å": -0.02, "positions_Å": "Li52 5.80 5.79 13.93; F110 5.79 5.79 11.98; F122 6.81 7.50 13.99; F123 4.77 4.09 13.99; F124 7.50 4.77 13.99; F129 4.09 6.81 13.99"}, {"state": "the surface with 1 acac on its Li atom and 1 F fewer", "formula": "Li₇₅C₅H₇O₂F₇₄", "other_starts_relaxed_by_dft_lie_higher_by_eV": [0.0], "bonded_neighbours_Å": {"Li52": "F122 1.93, F128 1.96, F110 1.99, F123 2.01, O150 2.22"}, "bonds_that_tie_it_to_the_surface_Å": {"Li52": [1.93, 1.96, 1.99, 2.01]}, "ligands'_bonds_to_metal_atoms_Å": ["acac: O150–Li52 2.22, O150–Li53 2.20, O150–Li56 2.22, O150–Li62 2.22, O156–Li62 1.90"], "rise_from_its_starting_place_Å": 0.09, "bader_charges_e": {"Li52": 0.92, "O150": -1.35, "O156": -1.26, "sum over the ligands": -0.92}, "gap_eV": {"r²SCAN+rVV10": 3.91, "HSE06-D3(BJ)": 4.76}, "band_edges_from_the_vacuum_eV": {"r²SCAN+rVV10": {"highest_filled": -5.44, "lowest_empty": -1.53}, "HSE06-D3(BJ)": {"highest_filled": -5.9, "lowest_empty": -1.14}}, "dipole_e_Å": 0.06, "positions_Å": "Li52 5.81 5.86 14.02; Li53 6.53 3.03 13.94; Li56 3.70 2.34 14.02; Li62 2.97 5.17 14.35; F110 5.77 5.75 12.03; F122 6.82 7.50 14.00; F123 7.51 4.78 13.98; F128 4.11 6.83 13.99; O150 4.82 4.06 14.86; C151 5.08 3.90 16.13; C152 6.35 3.14 16.46; C153 4.33 4.34 17.20; C154 3.11 5.07 17.19; C155 2.51 5.40 18.54; O156 2.51 5.43 16.17; H157 7.21 3.66 16.03; H158 6.50 3.05 17.53; H159 6.31 2.14 16.03; H160 4.73 4.10 18.18; H161 3.23 5.92 19.16; H162 1.62 6.01 18.41; H163 2.24 4.48 19.07"}, {"state": "Hacac", "formula": "C₅H₈O₂", "bonded_neighbours_Å": {"H1": "O8 1.03"}, "bader_charges_e": {"H1": 0.65, "O8": -1.2}}, {"state": "HF", "formula": "HF", "bonded_neighbours_Å": {"H1": "F2 0.92"}, "bader_charges_e": {"H1": 0.72, "F2": -0.72}}, {"state": "the surface without its Li atom and 1 F", "formula": "Li₇₄F₇₄", "other_starts_relaxed_by_dft_lie_higher_by_eV": [0.29, 0.37], "bonded_neighbours_Å": {"F109": "Li59 1.89, Li22 1.92, Li50 1.93, Li53 1.93, Li51 1.97", "F123": "Li46 1.85, Li73 1.90, Li52 1.90, Li51 1.93", "F121": "Li57 1.85, Li74 1.89, Li73 1.93, Li50 1.95", "F122": "Li61 1.85, Li55 1.89, Li52 1.93, Li53 1.96", "Li59": "F92 1.85, F109 1.89, F112 1.97, F111 1.97, F113 2.01", "Li57": "F130 1.83, F121 1.85, F111 1.93, F126 1.95", "Li61": "F129 1.83, F122 1.85, F112 1.93, F127 1.94", "Li60": "F132 1.81, F127 1.90, F126 1.90, F113 1.91"}, "gap_eV": {"r²SCAN+rVV10": 7.39, "HSE06-D3(BJ)": 8.46}, "dipole_e_Å": -0.04, "positions_Å": "Li57 5.30 8.70 13.92; Li59 4.14 6.78 11.80; Li60 2.19 7.95 13.91; Li61 3.00 4.86 13.92; F109 5.76 5.81 11.91; F121 6.83 7.66 14.01; F122 4.63 3.99 14.01; F123 7.63 4.69 14.00"}, {"state": "Li(acac)", "formula": "LiC₅H₇O₂", "other_starts_relaxed_by_dft_lie_higher_by_eV": [0.0], "bonded_neighbours_Å": {"Li1": "O8 1.77, O2 1.77, C6 2.63, C3 2.63"}, "bader_charges_e": {"Li1": 0.92, "O2": -1.31, "O8": -1.31}, "homo_lumo_gap_eV": {"r²SCAN+rVV10": 3.88, "HSE06-D3(BJ)": 4.69}, "positions_Å": "Li1 10.31 9.16 6.38; O2 11.06 8.57 7.87; C3 10.34 7.94 8.70; C4 11.03 7.46 9.96; C5 8.97 7.65 8.54; C6 8.19 8.03 7.43; C7 6.73 7.64 7.42; O8 8.61 8.67 6.43; H9 11.87 6.83 9.68; H10 10.37 6.92 10.63; H11 11.46 8.33 10.48; H12 8.48 7.10 9.33; H13 6.53 7.04 6.53; H14 6.13 8.55 7.33; H15 6.43 7.09 8.31"}, {"state": "LiF", "formula": "LiF", "bonded_neighbours_Å": {"Li1": "F2 1.57"}, "bader_charges_e": {"Li1": 0.93, "F2": -0.93}}, {"state": "Sn(acac)₂", "formula": "SnC₁₀H₁₄O₄", "bonded_neighbours_Å": {"Sn1": "O8 2.15, O22 2.15, O2 2.26, O16 2.26"}, "bader_charges_e": {"Sn1": 1.45, "O22": -1.25}}, {"state": "SnF(acac)", "formula": "SnC₅H₇O₂F", "bonded_neighbours_Å": {"Sn1": "F2 1.96, O9 2.13, O3 2.13"}, "bader_charges_e": {"Sn1": 1.44, "F2": -0.76, "O9": -1.25}}]}, "run_times": ["r²SCAN+rVV10 relaxation in our DFT code, with the learned potential PET-MAD choosing the steps, 9 runs (148 to 163 atoms): 31 to 125 s each on 16 vCPUs (AMD EPYC, Intel Xeon).", "r²SCAN+rVV10 single point in our DFT code, with a search for lower electronic states, 9 runs (148 to 163 atoms): 37 to 94 s each on 16 vCPUs (AMD EPYC, Intel Xeon).", "search for low forms with the learned potential PET-MAD and D3(BJ), 5 runs (148 to 163 atoms): 2,216 to 4,570 s each on 16 vCPUs (AMD EPYC).", "search for low forms with the learned potential PET-MAD and D3(BJ) (150 atoms): 2,398 s on 32 vCPUs (AMD EPYC).", "rev-vdW-DF2 single point in our DFT code, with a search for lower electronic states, 4 runs (148 to 163 atoms): 28 to 51 s each on 16 vCPUs (AMD EPYC, Intel Xeon).", "RPBE single point in our DFT code, with a search for lower electronic states, 4 runs (148 to 163 atoms): 17 to 32 s each on 16 vCPUs (AMD EPYC).", "HSE06-D3(BJ) single point in our DFT code, with a search for lower electronic states, 3 runs (148 to 150 atoms): 11 to 21 s each on one H200.", "ωB97M-V single point in our DFT code, with a search for lower electronic states, 3 runs (148 to 150 atoms): 18 to 25 s each on one H200.", "HSE06-D3(BJ) single point in our DFT code, with a search for lower electronic states (163 atoms): 199 s on 16 vCPUs (AMD EPYC).", "ωB97M-V single point in our DFT code, with a search for lower electronic states (163 atoms): 790 s on 16 vCPUs (Intel Xeon).", "search for a molecule's low forms with the learned potential OrbMol-v2, 6 runs (2 to 29 atoms): 13 to 932 s each on 8 vCPUs (AMD EPYC).", "r²SCAN+rVV10 relaxation of a molecule in our DFT code, with the learned potential OrbMol-v2 choosing the steps, 7 runs (2 to 29 atoms): 12 to 823 s each on 16 vCPUs (AMD EPYC, Intel Xeon).", "r²SCAN+rVV10 single point of a molecule in our DFT code, with a search for lower electronic states, 6 runs (2 to 16 atoms): 32 to 53 s each on 8 vCPUs (AMD EPYC).", "rev-vdW-DF2 single point of a molecule in our DFT code, with a search for lower electronic states, 5 runs (2 to 16 atoms): 18 to 37 s each on 8 vCPUs (AMD EPYC).", "RPBE single point of a molecule in our DFT code, with a search for lower electronic states, 5 runs (2 to 16 atoms): 9 to 20 s each on 8 vCPUs (AMD EPYC).", "HSE06-D3(BJ) single point of a molecule in our DFT code, with a search for lower electronic states, 3 runs (15 to 29 atoms): 13 to 19 s each on one H200.", "ωB97M-V single point of a molecule in our DFT code, with a search for lower electronic states, 3 runs (15 to 29 atoms): 21 to 29 s each on one H200.", "HSE06-D3(BJ) single point of a molecule in our DFT code, with a search for lower electronic states, 2 runs (2 atoms): 18 to 19 s each on 8 vCPUs (AMD EPYC).", "ωB97M-V single point of a molecule in our DFT code, with a search for lower electronic states, 2 runs (2 atoms): 49 to 66 s each on 8 vCPUs (AMD EPYC).", "HSE06-D3(BJ) single point of a molecule in our DFT code, with a search for lower electronic states (15 atoms): 46 s on 16 vCPUs (Intel Xeon).", "ωB97M-V single point of a molecule in our DFT code, with a search for lower electronic states (15 atoms): 113 s on 16 vCPUs (Intel Xeon).", "r²SCAN+rVV10 single point of a molecule in our DFT code, with a search for lower electronic states (29 atoms): 47 s on 16 vCPUs (AMD EPYC).", "rev-vdW-DF2 single point of a molecule in our DFT code, with a search for lower electronic states (29 atoms): 32 s on 16 vCPUs (AMD EPYC).", "RPBE single point of a molecule in our DFT code, with a search for lower electronic states (29 atoms): 17 s on 16 vCPUs (AMD EPYC).", "r²SCAN+rVV10 single point of the bulk crystal in our DFT code, with a search for lower electronic states (2 atoms): 3 s on 16 vCPUs (AMD EPYC).", "rev-vdW-DF2 single point of the bulk crystal in our DFT code, with a search for lower electronic states (2 atoms): 4 s on 16 vCPUs (AMD EPYC).", "RPBE single point of the bulk crystal in our DFT code, with a search for lower electronic states (2 atoms): 3 s on 16 vCPUs (AMD EPYC).", "HSE06-D3(BJ) single point of the bulk crystal in our DFT code, with a search for lower electronic states (2 atoms): 16 s on 16 vCPUs (AMD EPYC).", "ωB97M-V single point of the bulk crystal in our DFT code, with a search for lower electronic states (2 atoms): 17 s on one H200."]}